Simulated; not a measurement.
{"formula": "LaScZn2In2", "space_group": "P3m1", "property": "Bader charges", "method": {"name": "r²SCAN, with Bader's analysis of the density", "program": "our DFT code", "known_error": "In our tests on over 100 crystals, our DFT code's and VASP's mean charges of an element differed by 0.01 e in the median, and by about 0.3 e at most, in perchlorates, where our DFT code's match a calculation with all the electrons."}, "notes": ["Sites are numbered by element in the order of the structure's list, and are given only where an element's atoms differ by 0.05 e or more.", "A Bader charge is not an oxidation state: in a salt it's usually smaller, and in an alloy it also counts how the atoms share the space.", "Our own script averages the atoms' charges, and gives any maximum of the density on a bond between two like atoms of a non-metal or metalloid to those atoms.", "Electrons between the atoms, as in an electride, count as an atom's unless the density has a maximum there."], "values": {"mean_charges_e": {"La": 1.37, "Sc": 1.47, "Zn": -0.6, "In": -0.82}, "charges_of_unlike_sites_e": {"Zn1": -0.67, "Zn2": -0.53, "In1": -0.85, "In2": -0.79}, "mean_basin_volumes_Å3": {"La": 24.5, "Sc": 13.3, "Zn": 21.3, "In": 28.6}}, "structure": {"cell": {"a": 4.601, "c": 7.511}, "sites": [["La", "1a", 0, 0, 0], ["Sc", "1a", 0, 0, 0.4983], ["Zn", "1b", "1/3", "2/3", 0.3253], ["Zn", "1c", "2/3", "1/3", 0.7644], ["In", "1b", "1/3", "2/3", 0.7015], ["In", "1c", "2/3", "1/3", 0.2549]], "relaxed_in": "r²SCAN", "starting_structure": "a calculated one from the Open Quantum Materials Database"}, "ground_state": {"method": "r²SCAN", "program": "our DFT code", "energy_above_hull_meV_per_atom": 4, "magnetic_order": "none"}, "run_times": {"this_property": ["Our DFT code, r²SCAN single point with Bader charges (6 atoms, 847 k-points): 29 s on 4 vCPUs (AMD EPYC)."]}}